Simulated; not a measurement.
{"formula": "MgS2", "space_group": "Pa-3", "property": "infrared spectrum", "method": {"name": "r²SCAN, from the harmonic vibrations at Γ and the Born charges", "program": "dft", "known_error": "In our tests of r²SCAN on 200 measured infrared and Raman lines of 41 crystals, half of the frequencies were within 1.6% and nine in ten within 7%, soft ones worst, but no intensity was compared with a measurement."}, "notes": ["By symmetry, the optical modes are Ag + Eg + 3Tg, seen in Raman spectra alone; 5Tu, seen in infrared spectra alone; and 2Au + 2Eu, seen in neither.", "Only a few kinds of bond are examined in naming a mode's motion, so it may also stretch others.", "The lines are at their harmonic, transverse frequencies. Stability away from Γ wasn't calculated. Intensities are areas, averaged over directions and for a mole of the formula as it's written. A relative one has the largest as 100, and is null where symmetry forbids the line. Only the main shares of the kinetic energy are given.", "The remaining notes are on the crystal's structure and ground state.", "The gap in r²SCAN is typically 20 to 30% too narrow, by our tests."], "values": {"infrared_active_lines": 5, "strongest_line_cm-1": 291, "its_intensity_km_per_mol": 444, "total_intensity_km_per_mol": 877, "highest_polar_longitudinal_frequency_cm-1": 360, "lines": [{"frequency_cm-1": 126, "symmetry": "Eu", "relative_intensity": null, "raman_active": false, "kinetic_energy": "S 62%, Mg 38%", "motion": "shifts S₂ groups"}, {"frequency_cm-1": 130, "symmetry": "Tu", "relative_intensity": 0, "raman_active": false, "kinetic_energy": "S 61%, Mg 39%", "motion": "shifts S₂ groups"}, {"frequency_cm-1": 144, "symmetry": "Au", "relative_intensity": null, "raman_active": false, "kinetic_energy": "S 79%, Mg 21%", "motion": "shifts S₂ groups"}, {"frequency_cm-1": 178, "symmetry": "Tu", "relative_intensity": 2, "raman_active": false, "kinetic_energy": "S 66%, Mg 34%", "motion": "shifts S₂ groups"}, {"frequency_cm-1": 232, "symmetry": "Tg", "relative_intensity": null, "raman_active": true, "kinetic_energy": "S 100%", "motion": "turns S₂ groups"}, {"frequency_cm-1": 257, "symmetry": "Au", "relative_intensity": null, "raman_active": false, "kinetic_energy": "Mg 79%, S 21%", "motion": "stretches Mg–S"}, {"frequency_cm-1": 262, "symmetry": "Eg", "relative_intensity": null, "raman_active": true, "kinetic_energy": "S 100%", "motion": "turns S₂ groups"}, {"frequency_cm-1": 264, "symmetry": "Tg", "relative_intensity": null, "raman_active": true, "kinetic_energy": "S 100%", "motion": "turns S₂ groups"}, {"frequency_cm-1": 265, "symmetry": "Tu", "relative_intensity": 57, "raman_active": false, "kinetic_energy": "Mg 73%, S 27%", "motion": "stretches Mg–S"}, {"frequency_cm-1": 275, "symmetry": "Tu", "relative_intensity": 38, "raman_active": false, "kinetic_energy": "Mg 69%, S 31%", "motion": "stretches Mg–S"}, {"frequency_cm-1": 283, "symmetry": "Eu", "relative_intensity": null, "raman_active": false, "kinetic_energy": "Mg 62%, S 38%", "motion": "stretches Mg–S"}, {"frequency_cm-1": 291, "symmetry": "Tu", "relative_intensity": 100, "raman_active": false, "kinetic_energy": "Mg 58%, S 42%", "motion": "stretches Mg–S"}, {"frequency_cm-1": 496, "symmetry": "Tg", "relative_intensity": null, "raman_active": true, "kinetic_energy": "S 100%", "motion": "stretches S–S"}, {"frequency_cm-1": 499, "symmetry": "Ag", "relative_intensity": null, "raman_active": true, "kinetic_energy": "S 100%", "motion": "stretches S–S"}]}, "structure": {"cell": {"a": 6.108}, "sites": [["Mg", "4a", 0, 0, 0], ["S", "8c", 0.4011, 0.4011, 0.4011]], "relaxed_in": "r²SCAN", "starting_structure": "a calculated one from the Alexandria database"}, "ground_state": {"method": "r²SCAN", "program": "dft", "energy_above_hull_meV_per_atom": 5, "magnetic_order": "none"}, "notes_on_the_results": {"notes": ["The Born charges, as means over directions and each element's atoms, are 2.27 for Mg and −1.13 for S. A line's dipole needn't follow from the mean Born charges, since their principal values run from −1.33 to −0.74 for S. A flat surface's strongest phonon polariton, at which the permittivity is −1, lies at 348 cm⁻¹."]}, "run_times": {"this_property": ["r²SCAN DFPT Γ-point phonons, permittivity and Born charges with their ground state (12 atoms, 5×5×5 k-mesh, further k-points of its own for the field's response): 20 s on 16 vCPUs (AMD EPYC)."]}}